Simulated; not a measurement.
{"formula": "Zr2Pt2Zn3", "space_group": "C2/m", "property": "plasma frequency and Fermi velocity", "method": {"name": "r²SCAN", "program": "The DFT code and BoltzTraP2 26.3.1", "known_error": "In our tests on 28 metals, its plasma frequencies missed the measured ones by 13% in the median and were mostly too high, most of all in the magnets Fe and FeSn, at 1.7 and 2.6 times the measured."}, "notes": ["BoltzTraP2 interpolated the bands from 1411 irreducible k-points. The sums over the Fermi surface are at 300 K, without spin–orbit coupling. The plasma frequency is Drude's, unscreened. All electrons are taken to have one mean free path λ, which isn't calculated. Correlations that make electrons heavier are left out."], "values": {"plasma_frequency_eV": 4.31, "rms_fermi_velocity_1e5_m_per_s": 5.13, "resistivity_times_mean_free_path_1e-16_ohm_m2": 14.8, "lowest_plasma_frequency_eV": 3.7, "highest_plasma_frequency_eV": 4.99, "resistivity_times_mean_free_path_along_best_axis_1e-16_ohm_m2": 12.2, "resistivity_times_mean_free_path_along_worst_axis_1e-16_ohm_m2": 17.1}, "structure": {"cell": {"a": 9.339, "b": 4.279, "c": 6.308, "beta": 110.23}, "sites": [["Zr", "4i", 0.3507, 0, 0.2336], ["Pt", "4i", 0.3498, 0, 0.7988], ["Zn", "2a", 0, 0, 0], ["Zn", "4i", 0.1102, 0, 0.4348]], "relaxed_in": "r²SCAN", "starting_structure": "a calculated one from the Alexandria database"}, "ground_state": {"method": "r²SCAN", "program": "dft", "energy_above_hull_meV_per_atom": 16, "magnetic_order": "none"}, "notes_on_the_results": {"notes": ["The plasma frequency is 4.99 eV along b, 4.13 at 17° from [10−1] and 3.70 at 6° from [101], with a root mean square of 4.31. On their own k-mesh, these sums have 0.46 states per eV and atom at the Fermi level.", "The resistivity times λ is 12.2 × 10⁻¹⁶ Ω m² along b, 15.8 at 10° from [10−1] and 17.1 at 13° from [101], with a harmonic mean of 14.8."]}, "run_times": {"this_property": ["r²SCAN single point with band energies, 5 runs (7 atoms, 400 k-points): from 9 s (bands at 186 k-points) to 20 s (bands at 1,411 k-points) on 16 vCPUs (AMD EPYC), summing to 67 s.", "BoltzTraP2, band interpolation and Boltzmann transport, 3 runs (7 atoms, 4 bands): from 6 s (186 irreducible k-points) to 13 s (1,411 irreducible k-points) on 4 vCPUs (AMD EPYC), summing to 26 s.", "Together these used 20 vCPU-minutes."]}}